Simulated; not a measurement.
{"formula": "CeAuN", "space_group": "P4/nmm", "property": "Mössbauer parameters", "of": {"nucleus": "197Au"}, "method": {"name": "r²SCAN", "program": "dft", "known_error": "Those of linear gold(I) were 11 to 38% too small, and those of square-planar gold(III) up to 1.9 mm/s off, most of all where the measured one is near zero."}, "notes": ["Spin–orbit coupling is left out, which can move the gradients at and beside Ce and Au. In our tests it moved some heavy elements' by next to nothing, and Bi's in Bi₂Se₃ by over half.", "The line was fitted to shifts from −1.47 to +2.45 mm/s, so one outside that range may be further off."], "caution": "The crystal's structure or ground state is in some doubt; see the notes after the results.", "structure": {"origin_choice": 2, "cell": {"a": 3.949, "c": 7.293}, "sites": [["Ce", "2c", 0.25, 0.25, 0.1534], ["Au", "2c", 0.25, 0.25, 0.5812], ["N", "2a", 0.75, 0.25, 0]], "relaxed_in": "r²SCAN", "starting_structure": "a calculated one, made by putting other elements into a structure from the Materials Project or the Crystallography Open Database and relaxing it with the learned potential PET-OMat"}, "values": {"sites": {"Au": {"isomer_shift_mm_per_s": null, "quadrupole_splitting_mm_per_s": 1.4, "Vzz_1e21_V_per_m2": 13.2, "asymmetry": 0, "Vzz_axis": "along c (towards a neighbouring Ce)"}}}, "ground_state": {"method": "r²SCAN", "program": "dft", "energy_above_hull_meV_per_atom": 4, "magnetic_order": "none"}, "notes_on_the_results": {"notes": ["The parameters are for atoms at rest. Velocities are for the γ ray of 77.3 keV. The splitting has the sign of eQVzz, for the ground level's tabulated quadrupole moment Q of +547 mb (Stone, IAEA, INDC(NDS)-0833, 2021).", "At Au the isomer shift comes out as +5.63 mm/s.", "By Löwdin's projections in the DFT code, Au's d orbitals hold 9.74 electrons, and dxy + dx²−y² − (dxz + dyz)/2 − dz² is +0.02, with z along the axis of Vzz. These counts move charge from anions to cations, so they compare only between sites with like neighbours, and to about 0.03 electron. A positive imbalance makes Vzz more positive, but uneven p orbitals, which aren't counted, often outweigh it.", "The isomer shift is against a source in Pt, from the density at the nucleus by a straight line that is fitted to the measured shifts of 12 sites. It misses those by nearly a fifth of their range, so the shift isn't given as a value.", "The remaining notes are on the crystal's structure and ground state.", "In r²SCAN, a gap as narrow as this crystal's is often half the real one, or less."]}, "run_times": {"this_property": ["r²SCAN single point with electric field gradients (6 atoms, 384 k-points): 15 s on 4 vCPUs (Intel Xeon).", "r²SCAN single point (6 atoms, 384 k-points): 34 s on 4 vCPUs (Intel Xeon).", "Together these used 3.3 vCPU-minutes."]}}